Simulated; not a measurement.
{"formula": "Li2NpTe3", "space_group": "C2/m", "property": "magnetic ordering temperature, exchange couplings and magnons", "method": {"name": "r²SCAN+rVV10 fit to collinear orders' energies, with a classical Monte Carlo", "program": "The DFT code and UppASD 6.0.2", "known_error": "Our tests had too few crystals with such spins to give its error."}, "notes": ["The couplings are from the energies of collinear orders, with the relaxed crystal held. 19 runs were made, in cells of up to 24 atoms. The k-meshes have 30 to 64 points.", "The Curie–Weiss temperature is much rougher than an ordering temperature, and can have the wrong sign where couplings compete.", "With the same couplings, quantum spins S would have mean-field and Curie–Weiss temperatures (S + 1)/S times as large as these classical ones.", "The remaining notes are on the crystal's structure and ground state.", "A partly filled 5f shell has several states in r²SCAN, and a calculation can end in one that is up to 0.1 eV per atom above the lowest, with another gap and another ranking of the magnetic orders.", "The ground state's moments on neptunium are the spins alone, without the orbital moments that spin–orbit coupling brings. The real moments on neptunium, and their order, may be quite different, or they may vanish.", "With moments on an open 5f shell, the gap in r²SCAN+rVV10 was typically one to two thirds of HSE06's in our tests, both without spin–orbit coupling, which may narrow them.", "With spin–orbit coupling a gap in r²SCAN+rVV10 is usually too narrow, so it needn't be nearer the real one than the gap without.", "r²SCAN+rVV10 can choose the wrong magnetic order, or give one to a crystal that really has none."], "caution": "Some of these results are doubtful; see the notes after them.", "structure": {"cell": {"a": 7.488, "b": 12.97, "c": 7.365, "beta": 109.79}, "sites": [["Li", "2a", 0, 0, 0], ["Li", "2d", 0, 0.5, 0.5], ["Li", "4g", 0, 0.3284, 0], ["Np", "4h", 0, 0.1661, 0.5], ["Te", "4i", 0.2483, 0, 0.7564], ["Te", "8j", 0.2488, 0.1678, 0.2483]], "relaxed_in": "r²SCAN+rVV10", "starting_structure": "a calculated one from the Alexandria database"}, "values": {"neel_temperature_K": null}, "ground_state": {"method": "r²SCAN+rVV10", "program": "dft", "energy_above_hull_meV_per_atom": 76, "magnetic_order": "antiferromagnetic"}, "notes_on_the_results": {"notes": ["The fit is too poor for any of the figures below to be given as a value. Such a misfit comes from couplings of more than two spins, from orbitals that are filled differently in different orders, or from longer couplings than could be fitted.", "They are fitted to E = −Σ J e·e over pairs of unit vectors, so a positive J favours parallel spins. There are 7 couplings, out to 8.5 Å, which take in those of longer bonds. Of the couplings, 6 are too small to tell from none, and taken as none. The fit has no separate term for one bond within that reach, at 8.54 Å, so its coupling is either missing or taken in by others. The fit misses the energies by 38 meV per spin, where those energies span 140 meV per spin. The spins are Np 3.0 μB, by the orders' net moments. Spin–orbit coupling is left out, and the functional describes the f moments of Np badly, so what follows may be far from the truth.", "The chief couplings in meV, each with the first atom's number of such neighbours: Np–Np +20.9 (4 at 7.49 Å).", "All of one atom's couplings add up to: Np +83.5 meV.", "In the model this order is stable against every small turn, so no spiral, canting or other order lies lower.", "In a classical Monte Carlo (UppASD) it orders at 141 K, against 323 K in mean field. In one direction its order has next to no stiffness, since its layers or chains are hardly coupled or since couplings cancel, and a lone layer or chain of such spins never quite orders. So the Monte Carlo's figure is only an estimate: the temperature at which the order spreads across the finite sample that was simulated, or across one of its layers. Whether and where the real crystal orders would depend on its anisotropy and on quantum fluctuations, which are left out. The Curie–Weiss temperature is +323 K for these classical spins.", "Magnons, by UppASD's linear spin-wave theory without anisotropy: their band is 111 meV wide, and a softer mode lies below the long waves, so no speed is given for them."]}, "run_times": {"this_property": ["r²SCAN+rVV10 single point, 19 runs (spin-polarised): from 75 s (12 atoms, 4×4×4 k-mesh) to 25 min (24 atoms, 32 k-points) on 16 vCPUs (Intel Xeon), summing to 71 min.", "UppASD, classical Heisenberg Monte Carlo temperature scan with the model's ground state and spin waves (2 spins and 4 couplings per cell, supercells of some thousands of spins): 28 s on 16 vCPUs (AMD EPYC).", "Together these used 19 vCPU-hours."]}}